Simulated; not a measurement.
{"formula": "Au5Al", "space_group": "Cmmm", "property": "relaxed structure and formation energy", "method": {"name": "r²SCAN", "program": "our DFT code", "known_error": "On alloys and other crystals with few anions or none in our tests, it missed measured formation enthalpies by 0.05 eV per atom and volumes by 1.5% on average. Its competing phases and elements may have used any of our builds. Put on one zero, their energies agreed within 0.13 meV per atom in nine of ten, but about one magnetic run in fifty ended in another state."}, "notes": ["A learned potential took the relaxation's first steps, and DFT finished it. No distortion of lower symmetry was looked for, except any that an order of spins or orbitals brings, so the crystal may be unstable against one.", "The values with spin–orbit coupling rest on a further run, with no atom moved. All the others leave it out. In our tests on six compounds, our DFT code and VASP differed by 0.01 eV per atom on average in the coupling's effect on the formation energy.", "The hull is built from a list of measured and predicted phases of these elements, in the same method. Most of those were relaxed by a learned potential and then loosely by DFT, which in a few left the potential's cell as it was.", "In our tests the cohesive energies of 22 transition metals missed by 0.4 eV per atom on average, and a compound carries its elements' errors in proportion.", "The states at the Fermi level are averaged over about 0.1 eV.", "A label such as Au1 counts that element's sites, in the structure's order.", "The formation energy is relative to fcc Au and fcc Al."], "values": {"formation_energy_eV_per_atom": -0.134, "energy_above_hull_meV_per_atom": 43, "cohesive_energy_eV_per_atom": 3.58, "band_gap_eV": 0.0, "states_at_fermi_level_per_eV_per_atom": 0.27, "unenhanced_sommerfeld_coefficient_mJ_per_K2_per_mol_of_atoms": 0.65, "density_g_per_cm3": 16.46, "volume_Å3_per_atom": 17.01, "magnetic_order": "none", "formation_energy_with_spin_orbit_eV_per_atom": -0.145, "band_gap_with_spin_orbit_eV": 0.0, "states_at_fermi_level_with_spin_orbit_per_eV_per_atom": 0.29, "dimensions_of_bonding": 3, "is_polar": false, "nearest_neighbours_Å": {"Au–Al": 2.78, "Au–Au": 2.84}, "neighbours": {"Au1": "8 Au (4 at 2.84 and 4 at 2.86 Å) and 4 Al at 2.87 Å [cuboctahedron]", "Au2": "10 Au at 2.86 to 3.02 Å and 2 Al at 2.91 Å [cuboctahedron]", "Au3": "2 Al at 2.78 Å and 10 Au at 2.84 to 3.05 Å [cuboctahedron]", "Al": "12 Au (4 at 2.78, 4 at 2.87 and 4 at 2.91 Å) [cuboctahedron]"}, "shortest_distances_of_other_pairs_Å": {"Al–Al": 3.98}, "lowest_mixture_of_other_formulas": [{"formula": "Au4Al", "space_group": "P2_13", "share_of_atoms": 0.833, "formation_energy_eV_per_atom": -0.212, "structure_is_from": "the Materials Project"}, {"formula": "Au", "share_of_atoms": 0.167}], "energy_above_that_mixture_meV_per_atom": 43}, "structure": {"cell": {"a": 3.983, "b": 12.384, "c": 4.139}, "sites": [["Au", "2a", 0, 0, 0], ["Au", "4i", 0, 0.3346, 0], ["Au", "4j", 0, 0.1569, 0.5], ["Al", "2c", 0.5, 0, 0.5]], "relaxed_in": "r²SCAN", "before_relaxation": {"source": "a calculated one from the Alexandria database", "space_group": "Cmmm", "cell": {"a": 4.126, "b": 12.275, "c": 4.15}, "sites": [["Au", "2a", 0, 0, 0], ["Au", "4i", 0, 0.3359, 0], ["Au", "4j", 0, 0.1586, 0.5], ["Al", "2c", 0.5, 0, 0.5]]}}, "notes_on_the_results": {"notes": ["Another structure of this formula, one from Alexandria in space group C2/m, lies 8 meV per atom below the crystal. That structure has a formation energy of −0.142 eV per atom and 17.1 Å³ per atom, and is listed with 6 atoms in its primitive cell. On its own mesh of k-points, that structure's gap is zero in r²SCAN.", "No lower state came from starting with parallel spins."]}, "run_times": {"relaxation_and_ground_state": ["The learned potential PET-MAD, first guess at the structure, which DFT may not use (6 atoms): 18 s on 4 vCPUs (AMD EPYC).", "Our DFT code, r²SCAN single point, 5 runs (6 atoms): from 4 s (288 k-points, light settings) to 11 s (288 k-points, spin-polarised, light settings) on 4 vCPUs, summing to 40 s.", "Our DFT code, r²SCAN relaxation (6 atoms, 400 k-points, 7 steps): 21 s on 4 vCPUs (Intel Xeon).", "Our DFT code, r²SCAN relaxation (6 atoms, 864 k-points, 6 steps): 6 s on 16 vCPUs (AMD EPYC).", "Our DFT code, r²SCAN single point with band energies (6 atoms, 480 k-points, bands at 358 k-points): 8 s on 16 vCPUs (Intel Xeon).", "Our DFT code, r²SCAN single point with density of states (6 atoms, 300 k-points, 2,400-point k-mesh for the density of states): 6 s on 16 vCPUs (Intel Xeon).", "Our DFT code, r²SCAN+SOC single point with density of states (6 atoms, 300 k-points, 2,400-point k-mesh for the density of states): 12 s on 16 vCPUs (AMD EPYC).", "Together these used 14 vCPU-minutes."]}}